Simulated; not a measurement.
{"series": "Guests at the coherent interface of Cu(001) with fcc Co(001)", "what_changes": "the guest", "about": "These values are gathered from the members' own records, and the series may have further members that aren't given here. A pair of members is compared in the methods that have both. The methods disagree on it if two put it in opposite orders, each by more than any stated margin, and it's otherwise too close to tell if one is within that margin. Signs are counted likewise. A percentage is null where the mean size is within the margin. Agreement between methods doesn't show that they're right.", "quantities": [{"quantity": "segregation energy, in eV: the guest's lowest form at the interface less its lowest in the bulk, so negative where it's bound", "methods_and_checks": ["In our tests on 6 cases at interfaces, twice the area moved the lowest segregation energy by 0.04 eV on average (8% of the mean size, and at most 0.11 eV), and the change in the work of separation by 0.07 eV on average (8% of the mean size, and at most 0.18 eV). Harder searches on other potentials found a form over 0.05 eV lower, in the bulk or at the interface, in none of 20 random cases, and on the faces in 4 of 20. None of those tests had a compound wire or SiO2. Too few measurements could be compared to pass or fail our segregation energies at interfaces. Against the only one, a loosely measured enthalpy at Al's interface with Al₂O₃, r²SCAN bound the guest too weakly, by 57% of the measured size."], "members": [{"member": "Al"}, {"member": "S"}, {"member": "Mn"}]}, {"quantity": "change in the ideal work of separation, in eV for each guest, when the interface is parted into two free faces, with the guest on the face of the wire", "methods_and_checks": ["In our tests on 6 cases at interfaces, twice the area moved the lowest segregation energy by 0.04 eV on average (8% of the mean size, and at most 0.11 eV), and the change in the work of separation by 0.07 eV on average (8% of the mean size, and at most 0.18 eV). Harder searches on other potentials found a form over 0.05 eV lower, in the bulk or at the interface, in none of 20 random cases, and on the faces in 4 of 20. None of those tests had a compound wire or SiO2. This sort missed its lab check, of the sign of a guest's effect on adhesion. With the guest in the lowest form that counted on either face, r²SCAN (in some cases r²SCAN+rVV10) had the right sign in 12 of 13 cases where it lowers a measured adhesion, and in 6 of 11 where it raises one (3 of 11 before we found values on oxides' faces unsound, and stopped counting them). With the guest kept on the wire's face those were 9 of 13 and 9 of 11. Most of the measurements are loose, and a bare face can be far more reactive than a real one."], "members": [{"member": "Al"}, {"member": "S"}]}, {"quantity": "change in the ideal work of separation, in eV for each guest, when the interface is parted into two free faces, with the guest on the face of the other material", "methods_and_checks": ["In our tests on 6 cases at interfaces, twice the area moved the lowest segregation energy by 0.04 eV on average (8% of the mean size, and at most 0.11 eV), and the change in the work of separation by 0.07 eV on average (8% of the mean size, and at most 0.18 eV). Harder searches on other potentials found a form over 0.05 eV lower, in the bulk or at the interface, in none of 20 random cases, and on the faces in 4 of 20. None of those tests had a compound wire or SiO2. This sort missed its lab check, of the sign of a guest's effect on adhesion. With the guest in the lowest form that counted on either face, r²SCAN (in some cases r²SCAN+rVV10) had the right sign in 12 of 13 cases where it lowers a measured adhesion, and in 6 of 11 where it raises one (3 of 11 before we found values on oxides' faces unsound, and stopped counting them). With the guest kept on the wire's face those were 9 of 13 and 9 of 11. Most of the measurements are loose, and a bare face can be far more reactive than a real one."], "members": [{"member": "Al"}, {"member": "S"}]}]}